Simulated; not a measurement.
{"formula": "Na5FeCl8", "space_group": "Cmmm", "property": "Bader charges", "method": {"name": "r²SCAN+U+rVV10 (U = 2.5 eV on Fe), with Bader's analysis of the density", "program": "our DFT code", "known_error": "In our tests on over 100 crystals, our DFT code's and VASP's mean charges of an element differed by 0.01 e in the median, and by about 0.3 e at most, in perchlorates, where our DFT code's match a calculation with all the electrons."}, "notes": ["Sites are numbered by element in the order of the structure's list, and are given only where an element's atoms differ by 0.05 e or more.", "A Bader charge is not an oxidation state: in a salt it's usually smaller, and in an alloy it also counts how the atoms share the space.", "Our own script averages the atoms' charges, and gives any maximum of the density on a bond between two like atoms of a non-metal or metalloid to those atoms.", "The remaining notes are on the crystal's structure and ground state.", "In our tests on five chlorides and bromides, the gap in r²SCAN with a U was up to 1.5 eV too narrow.", "r²SCAN+U+rVV10 can choose the wrong magnetic order, or give one to a crystal that really has none."], "structure": {"cell": {"a": 7.765, "b": 10.97, "c": 7.827}, "sites": [["Na", "2a", 0, 0, 0], ["Na", "8m", 0.25, 0.25, 0.2424], ["Fe", "2d", 0, 0, 0.5], ["Cl", "4i", 0, 0.2488, 0], ["Cl", "4j", 0, 0.2223, 0.5], ["Cl", "8o", 0.2197, 0, 0.2845]], "relaxed_in": "r²SCAN+U+rVV10 (U = 2.5 eV on Fe)", "starting_structure": "a calculated one, made by putting other elements into a structure from the Materials Project or the Crystallography Open Database and relaxing it with the learned potential PET-OMat"}, "values": {"mean_charges_e": {"Na": 0.88, "Fe": 1.7, "Cl": -0.76}, "charges_of_unlike_sites_e": {"Cl1": -0.87, "Cl2": -0.74, "Cl3": -0.72}, "mean_basin_volumes_Å3": {"Na": 9.0, "Fe": 9.2, "Cl": 33.8}}, "ground_state": {"method": "r²SCAN+U+rVV10", "program": "our DFT code", "energy_above_hull_meV_per_atom": 9, "magnetic_order": "antiferromagnetic"}, "notes_on_the_results": {"notes": ["The basins leave out 3% of the cell, where the density is under 0.001 electrons per bohr³."]}, "run_times": {"this_property": ["Our DFT code, r²SCAN+U+rVV10 single point with Bader charges (28 atoms, 64 k-points, spin-polarised): 1.8 min on 16 vCPUs (Intel Xeon)."]}}